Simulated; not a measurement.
{"formula": "Ir2S3", "space_group": "Pbcn", "property": "relaxed structure and ground state", "method": {"name": "r²SCAN", "program": "VASP 6.6.1", "in_general": "The crystal is relaxed with density functional theory in VASP, a plane-wave PAW code, using r²SCAN, a meta-GGA functional, with spin. DFT starts from a learned potential's guess (PET-MAD or PET-OMat) where that lies near the starting structure, and from the starting structure too where the guess goes far. A few collinear magnetic orders are tried wherever a moment survives, and the relaxation keeps the starting symmetry unless such an order lowers it. All this is at 0 K, for perfectly ordered crystals, without zero-point energy, spin–orbit coupling, a Hubbard U or long-range dispersion forces. VASP gives the energies, forces and stresses, and our own optimiser moves the atoms and the cell, with the stress corrected for the finite cutoff."}, "values": {"volume_Å3_per_atom": 15.79, "density_g_per_cm3": 10.11, "formation_energy_eV_per_atom": -0.511, "cohesive_energy_eV_per_atom": 5.11, "band_gap_eV": 1.09, "least_direct_gap_eV": 1.14, "magnetic_order": "none"}, "structure": {"cell": {"a": 8.501, "b": 6.027, "c": 6.166}, "sites": [["Ir", "8d", 0.1078, 0.2494, 0.0298], ["S", "4c", 0, 0.5451, 0.25], ["S", "8d", 0.1502, 0.1092, 0.391]], "relaxed_in": "r²SCAN", "starting_structure": "a calculated one from the Materials Project", "before_relaxation": {"space_group": "Pbcn", "cell": {"a": 8.514, "b": 6.04, "c": 6.175}, "sites": [["Ir", "8d", 0.108, 0.2492, 0.0296], ["S", "4c", 0, 0.5447, 0.25], ["S", "8d", 0.1501, 0.1094, 0.3911]]}}, "notes_on_the_results": {"notes": ["Relaxed Ir₂S₃: space group Pbcn, 20 atoms in the primitive cell, 15.79 Å³ per atom, 10.11 g/cm³", "Neighbours: Ir has 6 S at 2.31 to 2.42 Å [IrS₆ octahedron, angles 78 to 109°]. S1 has 4 Ir (2 at 2.31 and 2 at 2.42 Å). S2 has 4 Ir at 2.35 to 2.41 Å. The shortest Ir–Ir distance is 3.28 Å.", "Formation energy: −0.511 eV per atom, from fcc Ir (space group Fm-3m) and orthorhombic S₈ (space group Fddd).", "Cohesive energy: 5.11 eV per atom, from free atoms. The elements' own are Ir 7.09, S 2.93. These all leave out spin–orbit coupling, which usually lowers a free atom's energy more than a bound one's, and so would probably lower the crystal's cohesive energy by up to about 0.31 eV per atom.", "Magnetism: no moments survive from a start with parallel spins.", "Band gap (r²SCAN): 1.09 eV, indirect, from Γ to a point near k = (0, 0.25, 0). At their nearest, the two edges' k-points lie 0.26 Å⁻¹ apart. The least direct gap is 1.14 eV, at Γ. Here k is in the reciprocal axes of the conventional cell."]}, "run_times": {"this_calculation": ["VASP, r²SCAN single point (20 atoms, 3×3×3 k-mesh, spin-polarised, light settings): 5.6 min on 4 vCPUs (Intel Xeon).", "VASP, r²SCAN single point (20 atoms, 72 k-points): 2.0 min on 16 vCPUs (AMD EPYC).", "The learned potential PET-OMat, finite-difference Hessian to precondition DFT's relaxation (20 atoms): 9 s on 4 vCPUs (Intel Xeon).", "VASP, r²SCAN relaxation (20 atoms, 3×3×3 k-mesh, 3 steps): 2.4 min on 16 vCPUs (AMD EPYC).", "VASP, r²SCAN single point with band energies (20 atoms, 36 k-points, bands at 110 k-points): 5.8 min on 16 vCPUs (AMD EPYC).", "Together these used 3.1 vCPU-hours."]}}